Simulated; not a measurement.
{"formula": "SrHfS3", "space_group": "Pmc2_1", "property": "refractive index and optical absorption", "method": {"name": "r²SCAN by independent particles, moved to HSE06's gap, without excitons, local fields, phonons or spin–orbit coupling", "program": "dft", "known_error": "In our tests on 54 crystals with direct gaps over 1.2 eV, it missed the refractive index measured below the gap by 3% on average, while Abbe numbers were about a quarter too high, and absorption near the edge was often only half the measured."}, "notes": ["The onsets share the error of HSE06's gap. In our tests on 150 semiconductors to which it gave 1 to 4 eV, HSE06 missed the measured gap by 0.3 eV on average, and was up to about 1 eV too narrow in ionic ones.", "The remaining notes are on the crystal's structure and ground state.", "The gap in r²SCAN is typically 20 to 30% too narrow, by our tests.", "With spin–orbit coupling a gap in r²SCAN is usually too narrow, so it needn't be nearer the real one than the gap without."], "caution": "Some of these results are doubtful; see the notes after them.", "structure": {"cell": {"a": 5.057, "b": 6.828, "c": 6.828}, "sites": [["Sr", "2a", 0, 0.2334, 0], ["Hf", "2b", 0.5, 0.2523, 0.4835], ["S", "2a", 0, 0.2467, 0.4805], ["S", "2b", 0.5, 0.0692, 0.8014], ["S", "2b", 0.5, 0.4278, 0.1601]], "relaxed_in": "r²SCAN", "starting_structure": "a calculated one from the Alexandria database"}, "values": {"refractive_index_at_long_wavelengths": 2.7, "electronic_permittivity": 7.28, "refractive_index_at_589_nm": 3.14, "refractive_index_at_589_nm_by_polarisation": {"along a": 3.07, "along b": 3.17, "along c": 3.17}, "birefringence_at_long_wavelengths": 0.025, "birefringence_at_589_nm": 0.095, "abbe_number": null, "onset_of_direct_absorption_at_1_per_μm_eV": 2.23, "onset_above_band_gap_eV": 0.51, "onset_of_direct_absorption_at_10_per_μm_eV": 2.51, "direct_absorption_at_589_nm_per_μm": 0.33, "efficiency_of_an_ideal_solar_cell_0.5_μm_thick_by_direct_absorption_percent": 15.7}, "ground_state": {"method": "r²SCAN", "program": "dft", "energy_above_hull_meV_per_atom": 62, "magnetic_order": "none"}, "notes_on_the_results": {"notes": ["Every transition is moved up by 0.48 eV, which makes the least direct gap 1.72 eV, as in HSE06. That is also its band gap.", "The transition across r²SCAN's least direct gap, at Γ, is weak: its Kane energy 2|p|²/m is 0.09 eV, as a mean over polarisations (0.26 along a, 0.00 along b and 0.00 along c). Several states lie at each end, and the Kane energy is summed over those at one end. The first transition at that point whose mean Kane energy is 1 eV or more lies 0.52 eV higher.", "Direct absorption that is under 1 per μm, but can still matter in a thick piece, begins at the least direct gap of 1.72 eV.", "Some polarisation reaches 1 per μm at 2.14 eV, and at 2.23 eV all of them do, a spread of 0.09 eV. By axis, it is first reached at 2.14 eV along a, 2.23 eV along b and 2.23 eV along c.", "Up to 9 eV, the mean ε₂, smoothed by 0.1 eV, has peaks of 9.3 at 4.3 eV, 6.6 at 6.5 eV and 6.6 at 7.6 eV.", "Light of 589 nm lies above the direct gap, so the index there is the real part of a complex one, which we haven't tested and which can change fast with the wavelength. The mean index rises by 0.4819 from 656 to 486 nm, for an Abbe number of 4.4, which doesn't count, since the crystal absorbs at or near those wavelengths.", "Sunlight (AM1.5G) offers 22.0 mA/cm² above the band gap of 1.72 eV, of which a film 500 nm thick on a mirror, with no reflection at its front, absorbs 12.2. With only the radiative loss of a perfect absorber with that gap, a film's efficiency would be 15.7%.", "Spin–orbit coupling, which is left out, narrows the least direct gap by 0.13 eV, and may move the onsets by as much.", "The remaining notes are on the crystal's structure and ground state.", "The crystal lies 62 meV per atom above another structure of this formula, one from OQMD in space group Pnma."]}, "run_times": {"this_property": ["HSE06 single point with band energies (10 atoms, 64 k-points, bands at 2 k-points): 20 s on 16 vCPUs (AMD EPYC).", "r²SCAN single point with independent-particle optics (10 atoms, 72 k-points, 36-point k-mesh for the optics, 118 bands, k·p interpolation between the k-points): 84 s on 4 vCPUs (Intel Xeon).", "r²SCAN single point with independent-particle optics (10 atoms, 72 k-points, 1 k-point for the optics, 36 empty bands): 42 s on 4 vCPUs (Intel Xeon).", "Together these used 14 vCPU-minutes."]}}